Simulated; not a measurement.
{"formula": "Fe2VSn", "space_group": "Fm-3m", "property": "relaxed structure and ground state", "method": {"name": "HSEsol", "program": "dft", "in_general": "The crystal is relaxed with density functional theory in a plane-wave PAW code, using HSEsol, a hybrid of PBEsol with a quarter of exact exchange at short range, with spin. DFT starts from a learned potential's guess (PET-MAD or PET-OMat) where that lies near the starting structure, and from the starting structure too where the guess goes far. A few collinear magnetic orders are tried wherever a moment survives, and the relaxation keeps the starting symmetry unless such an order lowers it. All this is at 0 K, for perfectly ordered crystals, without zero-point energy, spin–orbit coupling, a Hubbard U or long-range dispersion forces. Here r²SCAN relaxes each crystal first and searches its magnetic orders. HSEsol then relaxes it again on a coarser k-mesh, and its energy is corrected to the usual mesh by the change that r²SCAN shows between the two. In HSE06, where we tested it, that leaves an error of about 2 meV per atom in an insulator, and up to 20 in a metal. Where both functionals give a crystal no moments and a gap of over 0.15 eV, and r²SCAN shows that the coarser mesh displaces its structure, that is corrected in the same way.", "caveats": ["In a magnetic alloy or element, HSEsol has several states of the d orbitals, and one of lower symmetry may lie below this one. In our tests in HSE06 one did in four of eight such metals, by 0.04 to 0.21 eV per atom.", "HSEsol keeps HSE06's screening length, which HSE06's authors chose partly by its agreement with 13 solids' measured band gaps."]}, "notes": ["In a magnetic alloy or element, HSEsol has several states of the d orbitals, and one of lower symmetry may lie below this one. In our tests in HSE06 one did in four of eight such metals, by 0.04 to 0.21 eV per atom.", "HSEsol began from r²SCAN's result, and ran on a coarser k-mesh. Its energy is corrected to the usual mesh by the change that r²SCAN shows between the two, which in a metal leaves it uncertain by 5 to 20 meV per atom."], "structure": {"cell": {"a": 6.032}, "sites": [["Fe", "8c", 0.25, 0.25, 0.25], ["V", "4a", 0, 0, 0], ["Sn", "4b", 0.5, 0.5, 0.5]], "relaxed_in": "HSEsol", "starting_structure": "a measured one from the Crystallography Open Database", "before_relaxation": {"space_group": "Fm-3m", "cell": {"a": 5.959}, "sites": [["Fe", "8c", 0.25, 0.25, 0.25], ["V", "4a", 0, 0, 0], ["Sn", "4b", 0.5, 0.5, 0.5]]}}, "values": {"volume_Å3_per_atom": 13.72, "density_g_per_cm3": 8.51, "formation_energy_eV_per_atom": 0.036, "band_gap_eV": 0.0, "magnetic_order": "antiferromagnetic", "net_spin_moment_μB_per_formula_unit": 0.0, "largest_atomic_spin_moment_μB": 2.66}, "measured": ["Measured at an unlisted temperature: a = 5.959 Å (Buschow et al., Journal of Magnetism and Magnetic Materials 38, 1, 1983; COD 1523356). The relaxed volume is 3.7% larger."], "notes_on_the_results": {"notes": ["Relaxed Fe₂VSn: space group Fm-3m, 4 atoms in the primitive cell, 13.72 Å³ per atom, 8.51 g/cm³", "Neighbours: Fe has 4 Sn at 2.61 Å, 4 V at 2.61 Å and 6 Fe at 3.02 Å. V has 8 Fe at 2.61 Å and 6 Sn at 3.02 Å. Sn has 8 Fe at 2.61 Å and 6 V at 3.02 Å.", "Formation energy: 0.036 eV per atom, from ferromagnetic bcc Fe (space group Im-3m), bcc V (space group Im-3m, ferromagnetic in the lowest state that our search found in HSEsol, unlike the real metal) and grey Sn (space group Fd-3m).", "Magnetism: antiferromagnetic, with no net moment. Spins are opposed in 1/3 of the Fe–Fe pairs at 3.02 Å and in 2/3 at 4.27 Å. The spins form alternating (100) layers, 3.0 Å apart. The moments within atomic spheres, whose radii are about 0.4 of each atom's shortest bond and so grow with it, are Fe ±2.66 μB. This order is the lowest that a search in r²SCAN found from nine collinear starts.", "This order strains the crystal by up to 0.9%, which is averaged out in the structure above.", "r²SCAN had relaxed the crystal to 13.75 Å³ per atom.", "Band gap (HSEsol): none, so it is a metal."]}, "run_times": {"this_calculation": ["r²SCAN single point, 2 runs (spin-polarised): 8 s (4 atoms, 6×6×6 k-mesh) and 10 s (8 atoms, 256 k-points, light settings) on 4 vCPUs.", "r²SCAN relaxation (4 atoms, 9×9×9 k-mesh, spin-polarised, 5 steps): 6 s on 4 vCPUs (AMD EPYC).", "r²SCAN relaxation, 3 runs (spin-polarised): from 8 s (4 atoms, 16×16×16 k-mesh, 5 steps) to 10 s (8 atoms, 360 k-points, 5 steps) on 16 vCPUs, summing to 27 s.", "r²SCAN single point, 12 runs: from 4 s (4 atoms, 8×8×8 k-mesh, spin-polarised, light settings) to 29 s (8 atoms, 768 k-points, spin-polarised) on 4 vCPUs, summing to 2.2 min.", "HSEsol single point, 4 runs (spin-polarised): from 52 s (4 atoms, 432 k-points) to 5.0 min (8 atoms, 216 k-points) on 16 vCPUs, summing to 10 min.", "HSEsol relaxation (8 atoms, 216 k-points, spin-polarised, 4 steps): 12 min on 16 vCPUs (AMD EPYC).", "Together these used 6.3 vCPU-hours."]}}